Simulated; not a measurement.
{"formula": "Ag3NbCl8", "space_group": "C222", "property": "orbital make-up of the electronic states", "method": {"name": "r²SCAN+rVV10, with Löwdin's projections of the states", "program": "our DFT code", "known_error": "In our tests on 61 crystals, our DFT code and VASP agreed within 0.05 eV on a centre and 1 point on a share nine times in ten, but another choice of orbitals often changes a share by 10 to 60% of itself, and typically moves a centre by 0.1 eV, or by 0.3 for an early metal's d and 0.7 for a metal's p."}, "notes": ["Our DFT code projects the states on free atoms' orbitals, made orthogonal by Löwdin's method, and our own script averages over energy, so counts and shares are approximate.", "A shell's centre is the mean energy of the middle 80% of its filled states, over all its element's atoms, and its marks are the means around their 10% and 90% points. Its count includes its share of the bonds, so a formally empty shell has one too.", "Energies are from the valence-band top, and states are counted down to −12 eV, or −17 for Nb 4d and Cl 3p. A shell may have gaps between its marks, so its centre is a mean and needn't be a level. Weight in a distant band can pull a mark far out, and the centre too.", "The shares of the highest filled and the lowest empty state are means over any states that are degenerate with them. Those within 0.3 eV can differ, since a flatter band nearby can outweigh that state.", "The rest of the states lies in shells that aren't named, such as most elements' outer s, or in no orbital, as between the atoms. Most metals' empty p shells aren't projected on, so their neighbours' counts and shares take in part of that weight.", "The remaining notes are on the crystal's structure and ground state.", "r²SCAN+rVV10 puts Cu's and Ag's filled d levels too high, so such a compound's gap is typically 1 to 2 eV too narrow, and can close."], "structure": {"cell": {"a": 8.708, "b": 8.251, "c": 8.487}, "sites": [["Ag", "2a", 0, 0, 0], ["Ag", "4k", 0.25, 0.25, 0.8562], ["Nb", "2d", 0, 0, 0.5], ["Cl", "4g", 0, 0.2952, 0], ["Cl", "4h", 0, 0.2819, 0.5], ["Cl", "8l", 0.1955, 0.014, 0.3017]], "relaxed_in": "r²SCAN+rVV10", "starting_structure": "a calculated one from the Alexandria database"}, "values": {"filled_shells": {"Ag 4d": {"electrons_per_atom": 9.9, "centre_eV": -2.22, "lower_mark_eV": -4.0, "upper_mark_eV": -0.8}, "Nb 4d": {"electrons_per_atom": 3.5, "centre_eV": null, "lower_mark_eV": null, "upper_mark_eV": -2.0}, "Cl 3p": {"electrons_per_atom": 5.4, "centre_eV": -2.93, "lower_mark_eV": -4.7, "upper_mark_eV": -1.0}}, "shares_within_0.3_eV_of_the_valence_band_top_percent": {"Cl 3p": 48, "Ag 4d": 44, "Nb 4d": 2, "the rest": 6}, "shares_within_0.3_eV_of_the_conduction_band_bottom_percent": {"Nb 4d": 65, "Cl 3p": 27, "Ag 4d": 2, "the rest": 6}, "shares_of_the_highest_filled_state_percent": {"Cl 3p": 51, "Ag 4d": 40, "Nb 4d": 1, "the rest": 8}, "shares_of_the_lowest_empty_state_percent": {"Nb 4d": 70, "Cl 3p": 24, "Ag 4d": 1, "the rest": 5}}, "ground_state": {"method": "r²SCAN+rVV10", "program": "our DFT code", "energy_above_hull_meV_per_atom": 57, "magnetic_order": "none"}, "notes_on_the_results": {"notes": ["Part of Nb 4d lies far down, among the s bands, which pull its lower mark down to −12.0 eV, and can pull its centre too, which comes out at −4.64 eV, so neither is given as a value."]}, "run_times": {"this_property": ["Our DFT code, r²SCAN+rVV10 single point with density of states (12 atoms, 75 k-points, 700-point k-mesh for the density of states): 44 s on 16 vCPUs (Intel Xeon)."]}}